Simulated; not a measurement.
{"formula": "In7AlSb8", "space_group": "F-43m", "property": "barrier to an ion's migration", "of": {"ion": "Al", "charge": 3, "mechanism": "vacancy", "path": "the easiest"}, "method": {"name": "r²SCAN+rVV10 in a supercell, on paths from nudged elastic bands in the learned potential PET-MAD", "program": "The DFT code, with UPET 0.3.1 and ASE 3.30 for the paths", "known_error": "Ions with a charge of over 2, whose supercells err more, weren't tested against measurements, but plain r²SCAN missed 15 measured barriers of other vacancies by 0.12 eV on average."}, "notes": ["The values leave out spin–orbit coupling.", "The remaining notes are on the crystal's structure and ground state.", "The ground state's two gaps alone don't show whether spin–orbit coupling has inverted the bands.", "With spin–orbit coupling a gap in r²SCAN+rVV10 is usually too narrow, unless the bands are inverted, so it needn't be nearer the real one than the gap without."], "caution": "Some of these results are doubtful; see the notes after them.", "structure": {"cell": {"a": 12.947}, "sites": [["In", "4a", 0, 0, 0], ["In", "24g", 0.0008, 0.25, 0.25], ["Al", "4b", 0.5, 0.5, 0.5], ["Sb", "16e", 0.3792, 0.3792, 0.3792], ["Sb", "16e", 0.875, 0.875, 0.875]], "relaxed_in": "r²SCAN+rVV10", "starting_structure": "an ordered model of a disordered alloy, made by putting other elements into a structure from the Materials Project or the Crystallography Open Database and relaxing it with the learned potential PET-OMat"}, "values": {"barrier_eV": null}, "ground_state": {"method": "r²SCAN+rVV10", "program": "dft", "energy_above_hull_meV_per_atom": 5, "magnetic_order": "none"}, "notes_on_the_results": {"notes": ["No barrier is given, since with the charge of Al as a simple ion, the saddle's supercell has no gap left, so either that isn't its charge or the supercell is too small.", "The search ran in the learned potential PET-MAD, in a supercell of 64 atoms that repeats every 12.9 Å, with the crystal's lattice held. The vacancy is made by removing Al³⁺, against a uniform background charge. A real vacancy may take a lower charge than that.", "Energies are counted from the vacancy's lowest form, and the potential's values, with the same correction for the cell's size, are in brackets. Those come from structures that the potential relaxed and DFT didn't. The hop calculated in r²SCAN+rVV10 is one of 9.15 Å along ⟨110⟩, with its saddle at 3.29 eV (3.35).", "The potential's own energies, on structures that it relaxed and DFT didn't, give 3.35 eV. Taken as they stand, DFT's give a path in all three directions at 3.29 eV, which includes −0.04 eV for the cell's size, from structures that the potential relaxed and DFT didn't. That figure fails a check, so it may be far off, and doesn't count as a value.", "In the supercell the potential has 3.39 eV for the saddle that limits its own easiest path, and on the same structures, with no atom moved, a second potential, PET-OMat, has 2.57 eV.", "The remaining notes are on the crystal's structure and ground state.", "In r²SCAN+rVV10, a gap as narrow as this crystal's is often half the real one, or less."]}, "run_times": {"this_property": ["The learned potential PET-MAD, relaxations and nudged elastic bands for a vacancy's hops (63 atoms, at least 1 path, minima and saddles relaxed again with 255 atoms): 14 min on 16 vCPUs (AMD EPYC).", "The learned potential PET-MAD, finite-difference Hessian to precondition DFT's steps, 2 runs (63 atoms): 66 to 68 s each on 4 vCPUs (AMD EPYC).", "r²SCAN+rVV10 single point, 2 runs (63 atoms, 4 k-points, charged cell): 57 to 59 s each on 4 vCPUs (Intel Xeon).", "r²SCAN+rVV10 single point, 2 runs (63 atoms, 4 k-points, charged cell): 20 to 22 s each on 16 vCPUs (AMD EPYC).", "Together these used 4.3 vCPU-hours."]}}